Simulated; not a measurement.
{"formula": "Na8Si7O18", "space_group": "R-3m", "property": "effective masses", "method": {"name": "r²SCAN without spin–orbit coupling or phonons, as the bare bands' conductivity masses, averaged over each edge's carriers at 300 K", "program": "The DFT code and BoltzTraP2 26.3.1", "known_error": "We have no test on bands as narrow as its holes', whose masses depend strongly on the functional, and whose real carriers often hop as small polarons, while in our tests the electrons' masses of 12 semiconductors were 8% off HSE06's."}, "notes": ["A carrier's mass is the harmonic mean over directions.", "The distance to the next band is the least at one k-point, among the states within 0.1 eV of the edge.", "Coordinates of k are in the reciprocal axes of the conventional cell.", "The remaining notes are on the crystal's structure and ground state.", "The measured crystal that matches it was made under high pressure, and may be only metastable at normal pressure.", "The gap in r²SCAN is typically 20 to 30% too narrow, by our tests."], "values": {"electron_mass_mₑ": 0.47, "electron_masses_by_direction_mₑ": {"in the ab plane": 0.47, "along c": 0.48}, "electron_density_of_states_mass_mₑ": 0.47, "effective_density_of_conduction_states_at_300_K_per_cm3": 8e+18, "conduction_bottom_at": "Γ", "distance_to_the_next_conduction_band_eV": 2.19, "hole_mass_mₑ": 7.6, "hole_masses_by_direction_mₑ": {"in the ab plane": 6.8, "along c": 10}, "hole_density_of_states_mass_mₑ": 14, "effective_density_of_valence_states_at_300_K_per_cm3": 1.4e+21, "valence_top_at": "zone-boundary point k = (0, 0.5, 1)", "distance_to_the_next_valence_band_eV": 0.0}, "structure": {"cell": {"a": 9.896, "c": 12.995}, "sites": [["Na", "6c", 0, 0, 0.2349], ["Na", "9d", 0.5, 0, 0.5], ["Na", "9e", 0.5, 0, 0], ["Si", "3a", 0, 0, 0], ["Si", "18h", 0.1557, 0.8443, 0.5724], ["O", "18g", 0.2655, 0, 0.5], ["O", "18h", 0.0834, 0.9166, 0.0854], ["O", "18h", 0.1105, 0.8895, 0.6775]], "relaxed_in": "r²SCAN", "starting_structure": "a measured one from the Crystallography Open Database"}, "ground_state": {"method": "r²SCAN", "program": "dft", "energy_above_hull_meV_per_atom": 30, "magnetic_order": "none"}, "run_times": {"this_property": ["r²SCAN single point with band energies, 5 runs (33 atoms, 32 k-points): from 9 s (bands at 26 k-points) to 40 s (bands at 320 k-points) on 16 vCPUs (AMD EPYC), summing to 2.1 min.", "BoltzTraP2, band interpolation and Boltzmann transport (33 atoms, 8 bands, 319 irreducible k-points): 5 s on 4 vCPUs (AMD EPYC).", "Together these used 34 vCPU-minutes."]}}